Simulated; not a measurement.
{"formula": "Y3Ir2Pd", "space_group": "P4/mmm", "property": "Mössbauer parameters", "of": {"nucleus": "193Ir"}, "method": {"name": "r²SCAN", "program": "dft", "known_error": "These runs use the DFT code's usual PAW data, as the ground state did."}, "notes": ["The hyperfine field rests on the calculated magnetic order, leaves out its orbital and dipolar parts, which can be as large, and isn't given as a value. It has hardly been tested at this nucleus, and may be several times off.", "Spin–orbit coupling is left out, which can move the gradients at and beside Ir. In our tests it moved some heavy elements' by next to nothing, and Bi's in Bi₂Se₃ by over half.", "The gradients are those of the magnetic state, whose order, uneven filling of the orbitals or slight distortion can give a site a gradient or an asymmetry that the structure's symmetry forbids."], "caution": "The crystal's structure or ground state is in some doubt; see the notes after the results.", "values": {"sites": {"Ir": {"isomer_shift_mm_per_s": 1.57, "quadrupole_splitting_mm_per_s": 0.52, "Vzz_1e21_V_per_m2": 3.36, "asymmetry": 0, "Vzz_axis": "along c", "contact_hyperfine_field_T": null}}}, "structure": {"cell": {"a": 3.403, "c": 10.59}, "sites": [["Y", "1a", 0, 0, 0], ["Y", "2g", 0, 0, 0.3257], ["Ir", "2h", 0.5, 0.5, 0.1665], ["Pd", "1d", 0.5, 0.5, 0.5]], "relaxed_in": "r²SCAN", "starting_structure": "a calculated one from the Alexandria database"}, "ground_state": {"method": "r²SCAN", "program": "dft", "energy_above_hull_meV_per_atom": 13, "magnetic_order": "antiferromagnetic", "kind_of_order_is_decided_in_this_method": false}, "notes_on_the_results": {"notes": ["The parameters are for atoms at rest. Velocities are for the γ ray of 73 keV. The splitting has the sign of eQVzz, for the ground level's tabulated quadrupole moment Q of +751 mb (Stone, IAEA, INDC(NDS)-0833, 2021).", "At Ir, a coarser mesh of k-points changes the quadrupole splitting by 0.06 mm/s.", "At Ir the calculation gives a contact hyperfine field of size 65.8 T.", "By Löwdin's projections in the DFT code, Ir's d orbitals hold 8.14 electrons, and dxy + dx²−y² − (dxz + dyz)/2 − dz² is −0.06, with z along the axis of Vzz. These counts move charge from anions to cations, so they compare only between sites with like neighbours, and to about 0.03 electron. A positive imbalance makes Vzz more positive, but uneven p orbitals, which aren't counted, often outweigh it.", "The isomer shift is against Ir metal, from the density at the nucleus by a straight line that is fitted to the measured shifts of 7 sites. So few sites make the known error itself unsure, and five of them are complex ions, which we calculated in salts of our own choice.", "The remaining notes are on the crystal's structure and ground state.", "Another structure of this formula, one from Alexandria in space group Cmmm, lies 5 meV per atom below the crystal.", "The magnetic order is undecided, since the lowest states are too close to rank with confidence. DFT often gives a metal weak moments that the real one lacks, so this one's may not be real."]}, "run_times": {"this_property": ["r²SCAN single point with electric field gradients (12 atoms, 784 k-points, spin-polarised): 4.0 min on 4 vCPUs (Intel Xeon).", "r²SCAN single point with electric field gradients on a coarser k-mesh as a check (12 atoms, 400 k-points, spin-polarised): 3.5 min on 4 vCPUs (Intel Xeon).", "r²SCAN single point (12 atoms, 400 k-points, spin-polarised): 28 s on 16 vCPUs (Intel Xeon).", "Together these used 37 vCPU-minutes."]}}